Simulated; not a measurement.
{"material": "amorphous SiO₂/largely crystalline HfO₂ with an oxide layer of 75% Sr and 25% Sc", "family": "dipole layers between amorphous silica and largely crystalline hafnia", "design": {"dopant": "Sc", "codopant": "Sr", "share": 75}, "added_cations_1e14_per_cm2": {"Sc": 1.81, "Sr": 5.44}, "method": "Learned potentials made this structure. NEP89 quenched the two films, and PET-MAD relaxed them, and then, with every mass set to 25 u, melted the middle of the stack at 5000 K, held it at 3200 K for 4.5 ps, cooled it to 1400 K in 9 ps and then to 100 K, and relaxed it. r²SCAN at 500 eV (PAW, Γ point, dipole correction) then relaxed it for up to 12 steps, towards 0.12 eV/Å. Atoms tagged 0 stayed where the potentials put them, and those tagged 2 moved as one body. The undoped stacks' and crystalline oxides' values were calculated beforehand in the DFT code, with the same PAW files. A threshold shift is the vacuum step of a blank, which is the same stack with a layer of HfO₂, less this stack's.", "check_against_measurements": "This method missed its check: for six elements, differences between mean shifts were 0.32 V off, where 0.25 was allowed and predicting no change gives 0.44. That supports a large change's direction, and not its size. The other quantities are unchecked. Measured with Sc alone, in other stacks: −0.05 V for a whole film of its oxide, with fixed charge taken out (Adachi et al., ECS Transactions 11(4), 157, 2007). Measured with Sr alone, in other stacks: the most negative of five caps of unknown dose (Kirsch et al., Applied Physics Letters, 2008), whose shifts were 0.25 to 0.6 V in size (Sivasubramani et al., VLSI Symposium 2007).", "limits": "There is no silicon channel, gate metal or fixed charge, and the layer was put at the interface by hand. The potentials have no explicit long-range electrostatics. PET-MAD's energies favour large dipoles more than r²SCAN's do, so it probably exaggerates differences between layers. The slab's free faces can set its gap. The melt's height is fixed by an assumed volume for each oxide, which the added thickness mostly repeats.", "note": "This is one small glass. Its step scatters from glass to glass by 0.6 to 1.2 V, depending on the layer, so only the mean of many is a prediction. A state's shares are as the DFT code divides it among the atoms, and another division would give other shares.", "zero_of_the_shifts": "The blank only adds HfO₂ to HfO₂, which should shift nothing, yet its vacuum step lies 0.26 ± 0.05 V from that of the stack with no layer, for an unknown cause. So the zero of these shifts is unsure by about that much, and those from the blank were mostly more negative than the measured ones.", "threshold_shift_of_all_cells_V": {"mean": -0.955, "standard_error": 0.077, "cells": 127, "mean_from_the_stack_with_no_layer": -0.691}, "r2SCAN": {"vacuum_step_hafnia_less_silica_eV": -0.003, "slab_gap_eV": 3.966, "highest_filled_state_shares": {"O": 0.94, "Si": 0.0, "Hf": 0.03, "Sr": 0.01, "Sc": 0.01}, "lowest_empty_state_shares": {"O": 0.65, "Si": 0.34, "Hf": 0.0, "Sr": 0.01, "Sc": 0.01}, "threshold_shift_V": -1.605, "largest_force_left_eV_per_angstrom": 0.073, "dopants": {"Sc": {"effective_coordination_number": 4.62, "oxygen_bond_angstrom": 2.058, "share_of_its_oxygens_on_Si": 0.33, "share_of_its_oxygens_on_Hf": 0.56}, "Sr": {"effective_coordination_number": 5.6, "oxygen_bond_angstrom": 2.555, "share_of_its_oxygens_on_Si": 0.53, "share_of_its_oxygens_on_Hf": 0.47}}, "Si_O_Si_bridges": 43, "oxygens_on_one_Si": 10, "O_O_bonds": 0}, "structure_from_the_learned_potentials": {"cell_angstrom": [10.5, 10.5, 29.0], "elements": "O O O Si O Si O Si O O O Si Si O Si O Si O O Si O O O Si Si O O O Si Si O Si O Si O Si O Si O Si O O Si O Si O O O O Si O O O O O O O O O O Si O Si O Si O O O O O Si O Hf Hf O Hf O O O O O O Hf O Hf Hf O Hf O Hf O O O O O Hf Hf Hf O O Hf O Hf O O O O Hf Hf O O O Hf O O O Hf O O Hf O O O Hf O O O O O O Hf O Hf O O O Hf O O Hf O O Hf O Sr Sr O O O O Sr Sr O O Sr Sc O Sr Sc O O", "tags": "11101001101000111110100100000011100101010110010010110101001111001000111022211212212212111122111211121212112121212212112221222121211121221212122111111111111111111", "positions_angstrom": [[2.983, 5.605, 9.971], [4.3, 9.214, 14.523], [4.528, 0.331, 9.883], [3.048, 6.274, 8.495], [3.711, 9.026, 11.825], [3.704, 4.766, 6.03], [3.866, 1.414, 7.54], [3.631, 8.371, 13.324], [10.29, 9.275, 14.429], [5.513, 8.206, 5.415], [7.477, 3.635, 15.57], [8.765, 9.824, 6.348], [5.03, 0.634, 8.357], [2.208, 0.648, 5.591], [3.316, 10.262, 10.881], [8.392, 7.878, 11.072], [5.689, 7.546, 9.018], [0.272, 8.394, 12.023], [8.361, 1.732, 9.914], [8.962, 6.721, 6.539], [5.063, 1.615, 13.311], [8.94, 5.704, 7.819], [10.147, 10.12, 5.504], [3.842, 5.51, 13.767], [7.987, 1.631, 8.334], [7.657, 6.452, 5.568], [0.04, 3.918, 8.976], [5.44, 9.821, 7.466], [5.764, 9.775, 5.859], [8.961, 4.293, 8.615], [6.38, 8.917, 9.668], [9.518, 9.059, 11.229], [0.709, 1.368, 9.36], [3.611, 1.467, 5.94], [2.461, 5.691, 5.427], [6.789, 8.102, 11.119], [8.666, 0.412, 7.538], [0.594, 2.828, 10.024], [1.766, 6.825, 7.674], [0.827, 10.241, 9.142], [6.324, 6.992, 7.613], [8.224, 4.314, 10.063], [3.664, 2.208, 12.686], [6.371, 1.542, 8.407], [6.106, 6.777, 6.007], [2.087, 8.122, 13.82], [8.414, 3.063, 7.685], [5.112, 5.533, 5.604], [2.148, 9.775, 9.924], [1.471, 6.856, 6.065], [6.03, 6.756, 10.452], [10.068, 9.443, 9.72], [4.819, 0.511, 5.263], [2.913, 0.993, 11.832], [8.879, 8.308, 6.944], [7.645, 2.774, 12.301], [3.632, 4.993, 7.65], [3.628, 3.132, 5.618], [4.439, 6.957, 13.308], [1.894, 3.423, 10.687], [0.427, 8.031, 13.628], [6.37, 8.988, 12.389], [1.202, 9.896, 6.01], [1.726, 8.403, 5.53], [8.478, 2.998, 11.017], [1.096, 9.805, 7.614], [4.09, 7.516, 8.694], [7.354, 10.024, 5.531], [10.104, 2.894, 11.366], [4.193, 3.302, 11.485], [3.091, 4.433, 11.077], [10.402, 6.494, 5.797], [4.125, 9.319, 23.303], [9.382, 9.314, 23.315], [5.272, 0.566, 23.737], [2.868, 9.131, 19.518], [10.305, 6.604, 14.017], [0.346, 2.314, 21.918], [9.424, 5.587, 18.285], [5.598, 5.818, 21.918], [5.268, 4.069, 23.732], [4.184, 9.894, 18.223], [4.121, 5.816, 23.302], [8.128, 2.314, 21.732], [5.765, 0.511, 17.856], [1.463, 0.566, 22.2], [7.206, 3.982, 19.987], [0.169, 7.188, 18.306], [4.144, 4.37, 19.212], [7.921, 5.969, 19.503], [0.349, 9.316, 21.92], [8.123, 5.818, 21.731], [1.992, 2.075, 17.944], [9.723, 2.476, 18.264], [3.86, 7.44, 18.995], [1.458, 7.565, 22.196], [5.785, 2.851, 14.933], [2.994, 2.485, 19.6], [6.834, 7.644, 20.098], [2.832, 0.571, 23.675], [0.534, 0.724, 18.338], [0.025, 7.561, 23.73], [2.807, 5.846, 19.546], [5.268, 7.567, 23.733], [9.701, 7.875, 16.784], [4.828, 1.997, 18.939], [8.086, 0.567, 23.693], [5.775, 3.846, 18.172], [4.123, 2.316, 23.304], [4.757, 3.506, 16.495], [2.871, 5.813, 21.713], [1.952, 0.604, 20.052], [1.459, 4.064, 22.197], [2.877, 9.327, 21.715], [10.131, 0.543, 16.595], [5.603, 9.319, 21.923], [8.28, 2.094, 19.603], [6.904, 0.565, 20.06], [2.828, 4.068, 23.671], [9.38, 2.312, 23.314], [0.343, 5.813, 21.914], [8.93, 10.373, 11.907], [8.083, 7.567, 23.688], [6.713, 4.067, 22.214], [0.025, 4.063, 23.732], [7.177, 2.238, 17.881], [2.876, 2.314, 21.714], [7.277, 8.501, 15.245], [2.829, 7.568, 23.665], [7.433, 9.792, 17.781], [8.047, 9.28, 19.623], [1.543, 7.486, 20.109], [9.377, 5.812, 23.314], [5.601, 0.905, 15.918], [8.082, 4.066, 23.688], [8.132, 9.324, 21.732], [8.89, 2.275, 16.262], [0.029, 0.563, 23.735], [1.794, 6.01, 17.809], [6.718, 0.568, 22.217], [6.683, 5.622, 17.938], [5.602, 2.316, 21.924], [6.713, 7.567, 22.215], [1.75, 4.047, 20.117], [0.56, 4.511, 13.317], [3.273, 7.752, 16.452], [9.496, 0.333, 19.657], [2.559, 2.732, 13.726], [2.927, 5.664, 15.066], [2.794, 5.207, 12.474], [8.182, 6.188, 15.828], [6.62, 0.744, 11.471], [1.368, 9.219, 18.151], [5.028, 4.43, 13.917], [10.271, 0.994, 13.54], [8.903, 9.494, 15.929], [10.298, 3.101, 15.169], [2.174, 3.686, 16.187], [6.22, 9.858, 14.475], [9.306, 7.726, 19.676], [8.114, 0.84, 14.989]]}, "structure_after_r2SCAN": {"cell_angstrom": [10.5, 10.5, 29.0], "elements": "O O O Si O Si O Si O O O Si Si O Si O Si O O Si O O O Si Si O O O Si Si O Si O Si O Si O Si O Si O O Si O Si O O O O Si O O O O O O O O O O Si O Si O Si O O O O O Si O Hf Hf O Hf O O O O O O Hf O Hf Hf O Hf O Hf O O O O O Hf Hf Hf O O Hf O Hf O O O O Hf Hf O O O Hf O O O Hf O O Hf O O O Hf O O O O O O Hf O Hf O O O Hf O O Hf O O Hf O Sr Sr O O O O Sr Sr O O Sr Sc O Sr Sc O O", "tags": "11101001101000111110100100000011100101010110010010110101001111001000111022211212212212111122111211121212112121212212112221222121211121221212122111111111111111111", "positions_angstrom": [[2.989, 5.553, 9.947], [4.47, 9.012, 14.413], [4.564, 0.293, 9.87], [3.048, 6.274, 8.495], [3.869, 8.936, 11.72], [3.704, 4.766, 6.03], [3.866, 1.414, 7.54], [3.83, 8.192, 13.188], [10.526, 9.047, 14.3], [5.513, 8.206, 5.415], [7.763, 3.433, 15.381], [8.765, 9.824, 6.348], [5.03, 0.634, 8.357], [2.208, 0.648, 5.591], [3.366, 10.178, 10.849], [8.489, 7.744, 10.973], [5.691, 7.514, 9.017], [0.396, 8.202, 11.881], [8.375, 1.705, 9.905], [8.962, 6.721, 6.539], [5.162, 1.448, 13.114], [8.94, 5.704, 7.819], [10.147, 10.12, 5.504], [4.14, 5.373, 13.65], [7.987, 1.631, 8.334], [7.657, 6.452, 5.568], [0.04, 3.918, 8.976], [5.44, 9.821, 7.466], [5.764, 9.775, 5.859], [8.961, 4.293, 8.615], [6.432, 8.852, 9.666], [9.619, 8.919, 11.178], [0.74, 1.352, 9.388], [3.611, 1.467, 5.94], [2.461, 5.691, 5.427], [6.891, 7.963, 11.063], [8.666, 0.412, 7.538], [0.566, 2.819, 10.042], [1.766, 6.825, 7.674], [0.858, 10.221, 9.148], [6.324, 6.992, 7.613], [8.208, 4.283, 10.058], [3.766, 2.092, 12.571], [6.371, 1.542, 8.407], [6.106, 6.777, 6.007], [2.286, 7.881, 13.617], [8.414, 3.063, 7.685], [5.112, 5.533, 5.604], [2.185, 9.719, 9.895], [1.471, 6.856, 6.065], [6.078, 6.664, 10.39], [10.107, 9.385, 9.673], [4.819, 0.511, 5.263], [2.9, 0.879, 11.812], [8.879, 8.308, 6.944], [7.554, 2.701, 12.271], [3.632, 4.993, 7.65], [3.628, 3.132, 5.618], [4.687, 6.81, 13.089], [1.826, 3.446, 10.766], [0.63, 7.812, 13.475], [6.515, 8.834, 12.346], [1.202, 9.896, 6.01], [1.726, 8.403, 5.53], [8.432, 2.971, 11.025], [1.096, 9.805, 7.614], [4.09, 7.516, 8.694], [7.354, 10.024, 5.531], [10.055, 2.853, 11.362], [4.207, 3.151, 11.298], [3.141, 4.354, 11.027], [10.402, 6.494, 5.797], [4.38, 9.053, 23.106], [9.637, 9.048, 23.118], [5.527, 0.3, 23.54], [3.114, 8.885, 19.348], [10.503, 6.393, 13.872], [0.6, 2.048, 21.721], [9.677, 5.339, 18.09], [5.852, 5.552, 21.721], [5.523, 3.803, 23.535], [4.451, 9.648, 18.06], [4.376, 5.55, 23.105], [8.383, 2.049, 21.535], [6.019, 0.281, 17.675], [1.718, 0.3, 22.003], [7.445, 3.723, 19.787], [0.41, 6.949, 18.124], [4.334, 4.121, 18.883], [8.173, 5.712, 19.316], [0.603, 9.05, 21.723], [8.378, 5.552, 21.534], [2.258, 1.818, 17.741], [9.989, 2.224, 18.1], [4.114, 7.194, 18.848], [1.712, 7.299, 21.999], [6.089, 2.661, 14.672], [3.245, 2.236, 19.397], [7.084, 7.384, 19.896], [3.086, 0.305, 23.478], [0.793, 0.472, 18.138], [0.28, 7.295, 23.533], [3.046, 5.597, 19.354], [5.522, 7.301, 23.536], [9.914, 7.66, 16.633], [5.096, 1.777, 18.742], [8.341, 0.301, 23.496], [6.035, 3.6, 17.954], [4.377, 2.05, 23.108], [5.074, 3.28, 16.243], [3.126, 5.547, 21.516], [2.196, 0.349, 19.852], [1.714, 3.798, 22.001], [3.131, 9.061, 21.518], [10.387, 0.31, 16.393], [5.858, 9.053, 21.726], [8.536, 1.83, 19.419], [7.151, 0.302, 19.855], [3.083, 3.802, 23.474], [9.634, 2.046, 23.118], [0.598, 5.547, 21.718], [9.074, 10.226, 11.902], [8.337, 7.301, 23.491], [6.968, 3.801, 22.017], [0.28, 3.797, 23.535], [7.45, 1.993, 17.685], [3.13, 2.048, 21.517], [7.483, 8.264, 15.103], [3.084, 7.302, 23.468], [7.688, 9.556, 17.585], [8.295, 9.016, 19.429], [1.78, 7.239, 19.91], [9.632, 5.546, 23.117], [5.854, 0.691, 15.736], [8.336, 3.8, 23.491], [8.386, 9.058, 21.535], [9.137, 2.054, 16.111], [0.284, 0.298, 23.538], [2.032, 5.774, 17.622], [6.972, 0.302, 22.02], [6.943, 5.377, 17.748], [5.857, 2.051, 21.727], [6.967, 7.302, 22.018], [2.0, 3.786, 19.919], [0.751, 4.294, 13.233], [3.541, 7.607, 16.354], [9.746, 0.062, 19.447], [2.734, 2.65, 13.654], [3.349, 5.551, 15.019], [2.982, 5.091, 12.451], [8.416, 5.959, 15.672], [6.744, 0.553, 11.398], [1.64, 8.97, 17.945], [5.306, 4.264, 13.694], [10.623, 0.756, 13.494], [9.112, 9.27, 15.794], [10.564, 2.869, 15.04], [2.472, 3.57, 16.106], [6.421, 9.636, 14.378], [9.557, 7.468, 19.5], [8.348, 0.638, 14.825]]}, "run_times": ["melt and quench of 2 cells with the learned potential PET-MAD, 64 runs (161 atoms): 1,983 to 5,101 s each on 4 vCPUs (AMD EPYC, Intel Xeon).", "r²SCAN relaxation, 127 runs (161 atoms): 94 to 748 s each on 16 vCPUs (AMD EPYC, Intel Xeon).", "HSE06 single point, 4 runs (161 atoms): 388 to 964 s each on 16 vCPUs (AMD EPYC, Intel Xeon)."]}